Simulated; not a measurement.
{"formula": "Sr3BN3", "space_group": "P4/mmm", "property": "band gap", "method": {"name": "HSE06, without phonons or spin–orbit coupling, but for the values that name the coupling", "program": "dft", "known_error": "In our tests on 150 semiconductors to which it gave 1 to 4 eV, HSE06 missed the measured gap by 0.3 eV on average, and was up to about 1 eV too narrow in ionic ones."}, "structure": {"cell": {"a": 3.825, "c": 8.395}, "sites": [["Sr", "1a", 0, 0, 0], ["Sr", "2h", 0.5, 0.5, 0.2858], ["B", "1b", 0, 0, 0.5], ["N", "1c", 0.5, 0.5, 0], ["N", "2g", 0, 0, 0.3392]], "relaxed_in": "r²SCAN", "starting_structure": "a calculated one from the Open Quantum Materials Database"}, "values": {"band_gap_eV": 1.33, "gap_type": "indirect, but nearly direct", "valence_top_at": "Z", "conduction_bottom_at": "Γ", "least_direct_gap_eV": 1.34, "least_direct_gap_at": "Γ", "band_gap_with_spin_orbit_eV": 1.3}, "ground_state": {"method": "r²SCAN", "program": "dft", "energy_above_hull_meV_per_atom": 0, "band_gap_eV": 0.88, "magnetic_order": "none"}, "notes_on_the_results": {"notes": ["The gap with spin–orbit coupling is HSE06's, less the 0.03 eV that the coupling takes from the gap in r²SCAN on this structure."]}, "run_times": {"this_property": ["HSE06 single point (7 atoms, 128 k-points): 10 s on 16 vCPUs (AMD EPYC).", "r²SCAN+SOC single point with band energies (7 atoms, 128 k-points, with a search for the band edges over many further k-points): 7 s on 16 vCPUs (AMD EPYC).", "Together these used 4.5 vCPU-minutes.", "Of these, the runs added for a study of the band edges with spin–orbit coupling (methods run: r²SCAN+SOC) used 1.9 vCPU-minutes.", "A calculation may also rest on runs that weren't added for it."]}}